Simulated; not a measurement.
{"formula": "LaAu9In2", "space_group": "R-3m", "property": "plasma frequency and Fermi velocity", "method": {"name": "r²SCAN", "program": "The DFT code and BoltzTraP2 26.3.1", "known_error": "In our tests on 28 metals, its plasma frequencies missed the measured ones by 13% in the median and were mostly too high, most of all in the magnets Fe and FeSn, at 1.7 and 2.6 times the measured."}, "notes": ["BoltzTraP2 interpolated the bands from 1794 irreducible k-points. The sums over the Fermi surface are at 300 K, without spin–orbit coupling. The plasma frequency is Drude's, unscreened. All electrons are taken to have one mean free path λ, which isn't calculated. Correlations that make electrons heavier are left out."], "structure": {"cell": {"a": 5.64, "c": 26.958}, "sites": [["La", "3a", 0, 0, 0], ["Au", "3b", 0, 0, 0.5], ["Au", "6c", 0, 0, 0.3334], ["Au", "18h", 0.1644, 0.8356, 0.248], ["In", "6c", 0, 0, 0.1451]], "relaxed_in": "r²SCAN", "starting_structure": "a calculated one from the Alexandria database"}, "values": {"plasma_frequency_eV": 4.06, "rms_fermi_velocity_1e5_m_per_s": 5.58, "resistivity_times_mean_free_path_1e-16_ohm_m2": 18.2, "lowest_plasma_frequency_eV": 3.93, "highest_plasma_frequency_eV": 4.31, "resistivity_times_mean_free_path_along_best_axis_1e-16_ohm_m2": 16.0, "resistivity_times_mean_free_path_along_worst_axis_1e-16_ohm_m2": 19.5}, "ground_state": {"method": "r²SCAN", "program": "dft", "energy_above_hull_meV_per_atom": 100, "magnetic_order": "none"}, "notes_on_the_results": {"notes": ["The plasma frequency is 3.93 eV in the ab plane and 4.31 along c, with a root mean square of 4.06. On their own k-mesh, these sums have 0.42 states per eV and atom at the Fermi level.", "The resistivity times λ is 19.5 × 10⁻¹⁶ Ω m² in the ab plane and 16.0 along c, with a harmonic mean of 18.2."]}, "run_times": {"this_property": ["r²SCAN single point with band energies (12 atoms, 196 k-points, bands at 40 k-points): 47 s on 4 vCPUs (Intel Xeon).", "r²SCAN single point with band energies, 9 runs (12 atoms, 196 k-points): from 13 s (bands at 98 k-points) to 62 s (bands at 663 k-points) on 16 vCPUs, summing to 5.2 min.", "BoltzTraP2, band interpolation and Boltzmann transport, 5 runs (12 atoms, 7 bands): from 5 s (40 irreducible k-points) to 21 s (1,794 irreducible k-points) on 4 vCPUs (Intel Xeon), summing to 46 s.", "Together these used 90 vCPU-minutes."]}}